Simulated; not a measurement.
{"formula": "Pd16SbP5", "space_group": "P-1", "property": "Mössbauer parameters", "of": {"nucleus": "121Sb"}, "method": {"name": "r²SCAN", "program": "dft", "known_error": "In our tests its isomer shifts missed 16 measured ones by 0.5 mm/s on average, and its quadrupole couplings missed 83 measured ones of various elements, three of them Sb's, by 10% in the median."}, "notes": ["The parameters are for atoms at rest. Velocities are for the γ ray of 37.13 keV. The coupling is eQVzz, for the ground level's tabulated quadrupole moment Q of −543 mb (Stone, IAEA, INDC(NDS)-0833, 2021).", "The isomer shift is against InSb, from the density at the nucleus by a straight line that is fitted to the measured shifts of 16 sites. In our tests that line put InSb itself at +0.47 mm/s, and not at zero. How well it ranks similar crystals hasn't been tested.", "Spin–orbit coupling is left out, which can move the gradients at and beside Sb. In our tests it moved some heavy elements' by next to nothing, and Bi's in Bi₂Se₃ by over half."], "structure": {"cell": {"a": 7.4, "b": 7.381, "c": 7.432, "alpha": 79.84, "beta": 67.99, "gamma": 60.22}, "sites": [["Pd", "2i", 0.0657, 0.6365, 0.2419], ["Pd", "2i", 0.0543, 0.6366, 0.8563], ["Pd", "2i", 0.1769, 0.9361, 0.619], ["Pd", "2i", 0.2401, 0.2182, 0.3417], ["Pd", "2i", 0.3077, 0.8376, 0.2132], ["Pd", "2i", 0.3353, 0.0882, 0.853], ["Pd", "2i", 0.3977, 0.366, 0.558], ["Pd", "2i", 0.439, 0.6345, 0.8547], ["Sb", "1a", 0, 0, 0], ["P", "1f", 0.5, 0, 0.5], ["P", "2i", 0.1403, 0.6872, 0.5006], ["P", "2i", 0.3201, 0.3607, 0.0019]], "relaxed_in": "r²SCAN", "starting_structure": "a guess, made by putting other elements into another crystal's structure, and relaxing or resizing it with learned potentials"}, "values": {"sites": {"Sb": {"isomer_shift_mm_per_s": 1.88, "quadrupole_coupling_mm_per_s": -6.08, "Vzz_1e21_V_per_m2": 13.9, "asymmetry": 0.66, "Vzz_axis": "at 86° to its shortest bond (to Pd)"}}}, "ground_state": {"method": "r²SCAN", "program": "dft", "energy_above_hull_meV_per_atom": 24, "magnetic_order": "none"}, "notes_on_the_results": {"notes": ["By Löwdin's projections, Sb's valence shell holds 1.54 s and 3.35 p electrons, of which the p orbital along the axis of Vzz holds 1.06 electrons, and the two across it 1.15 each on average. These counts move charge from anions to cations, so they compare only between sites with like neighbours, and to about 0.03 electron. In our tests an imbalance of under 0.2 electron followed the gradient poorly. In a few test crystals an s electron was worth about −19 mm/s of shift, and a p electron +1."]}, "run_times": {"this_property": ["r²SCAN single point with electric field gradients, 2 runs (22 atoms): 58 s (648 k-points) and 75 s (336 k-points) on 16 vCPUs.", "r²SCAN single point (22 atoms, 336 k-points): 2.0 min on 16 vCPUs (Intel Xeon).", "Together these used 68 vCPU-minutes."]}}